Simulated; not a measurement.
{"material": "amorphous SiO₂/largely crystalline HfO₂ with an oxide layer of 75% U and 25% Yb", "family": "dipole layers between amorphous silica and largely crystalline hafnia", "design": {"dopant": "U", "codopant": "Yb", "share": 25}, "added_cations_1e14_per_cm2": {"U": 5.44, "Yb": 1.81}, "method": "Learned potentials made this structure. NEP89 quenched the two films, and PET-MAD relaxed them, and then, with every mass set to 25 u, melted the middle of the stack at 5000 K, held it at 3200 K for 4.5 ps, cooled it to 1400 K in 9 ps and then to 100 K, and relaxed it. r²SCAN in VASP at 420 eV (PAW, Γ point, dipole correction) then relaxed it for up to 12 steps, towards 0.12 eV/Å. Atoms tagged 0 stayed where the potentials put them, and those tagged 2 moved as one body. A threshold shift is the vacuum step of a blank, which is the same stack with a layer of HfO₂, less this stack's. The learned potential is poor for open 4f shells, so it melted Lu in place of Yb, and only the DFT relaxation tells the two apart. There Yb is trivalent, with its 4f electrons held in the core, so their levels are left out of the gap. Our DFT code has no PAW file of Eu, Gd or Yb with 4f in the core, so VASP calculated these cells. The undoped ones are our DFT code's.", "check_against_measurements": "This method missed its check: for six elements, differences between mean shifts were 0.32 V off, where 0.25 was allowed and predicting no change gives 0.44. That supports a large change's direction, and not its size. The other quantities are unchecked. No measured shift was compared for U. No measured shift was compared for Yb.", "limits": "There is no silicon channel, gate metal or fixed charge, and the layer was put at the interface by hand. The potentials have no explicit long-range electrostatics. PET-MAD's energies favour large dipoles more than r²SCAN's do, so it probably exaggerates differences between layers. The slab's free faces can set its gap. The melt's height is fixed by an assumed volume for each oxide, which the added thickness mostly repeats.", "note": "This is one small glass. Its step scatters from glass to glass by 0.6 to 1.2 V, depending on the layer, so only the mean of many is a prediction. A state's shares are of its weight inside VASP's PAW spheres, and another division would give other shares.", "zero_of_the_shifts": "The blank only adds HfO₂ to HfO₂, which should shift nothing, yet its vacuum step lies 0.26 ± 0.05 V from that of the stack with no layer, for an unknown cause. So the zero of these shifts is unsure by about that much, and those from the blank were mostly more negative than the measured ones. This layer's mean shift is negative from the blank and positive from the stack with no layer, so the calculation doesn't show which way it moves a threshold.", "threshold_shift_of_all_cells_V": {"mean": -0.079, "standard_error": 0.065, "cells": 127, "mean_from_the_stack_with_no_layer": 0.186}, "r2SCAN": {"vacuum_step_hafnia_less_silica_eV": -1.647, "slab_gap_eV": 0.5, "highest_filled_state_shares": {"Si": 0.01, "O": 0.97, "Hf": 0.0, "Yb": 0.01, "U": 0.01}, "lowest_empty_state_shares": {"Si": 0.0, "O": 0.02, "Hf": 0.0, "Yb": 0.0, "U": 0.98}, "threshold_shift_V": -0.219, "largest_force_left_eV_per_angstrom": 0.287, "dopants": {"U": {"effective_coordination_number": 4.37, "oxygen_bond_angstrom": 2.004, "share_of_its_oxygens_on_Si": 0.2, "share_of_its_oxygens_on_Hf": 0.52}, "Yb": {"effective_coordination_number": 4.34, "oxygen_bond_angstrom": 2.166, "share_of_its_oxygens_on_Si": 0.7, "share_of_its_oxygens_on_Hf": 0.2}}, "Si_O_Si_bridges": 39, "oxygens_on_one_Si": 19, "O_O_bonds": 0}, "structure_from_the_learned_potentials": {"cell_angstrom": [10.5, 10.5, 30.0], "elements": "Si O O O O Si O Si O O O O O O O O Si O O O O Si Si O Si Si Si Si O O O O O O O O O Si O O O Si Si O O O Si O Si Si Si Si O O Si O O O O O O O Si Si O O Si Si O Si O O O O O O O Hf O O O O O O Hf Hf Hf Hf Hf Hf Hf O O Hf Hf Hf Hf Hf Hf Hf Hf Hf Hf O O O O O Hf O O O Hf O O Hf O O O O O O O O O O O O O Hf O O Hf O O O O O Hf O O O O O O O Yb U O O O O O U O O O O O O O O O U O O O U U Yb O U O", "tags": "00000110011001011111111110001000100000011011111001110100100101001111111022111212111212111222212111111221221221112122111222122212221122221112211211111111111111111111111111111", "positions_angstrom": [[9.438, 1.567, 7.198], [3.667, 6.087, 7.357], [10.252, 8.343, 5.577], [7.912, 2.169, 7.35], [0.241, 3.894, 8.479], [10.089, 9.427, 11.51], [2.676, 2.876, 14.723], [0.986, 3.529, 7.105], [6.335, 0.138, 7.112], [3.963, 6.88, 20.049], [6.316, 10.342, 11.092], [3.45, 8.221, 8.88], [4.907, 9.695, 5.22], [6.152, 3.878, 10.425], [9.073, 8.654, 8.076], [0.677, 6.877, 14.596], [10.267, 7.337, 13.356], [1.579, 2.466, 10.347], [1.187, 5.207, 10.297], [2.202, 4.043, 12.472], [7.302, 2.712, 15.967], [7.147, 9.03, 11.366], [6.285, 6.415, 12.701], [3.248, 5.721, 14.677], [10.254, 4.99, 9.534], [6.342, 1.71, 7.467], [2.511, 9.424, 8.29], [1.383, 8.343, 5.78], [0.07, 0.39, 11.047], [2.467, 2.821, 7.228], [5.47, 8.047, 7.16], [5.261, 2.635, 6.651], [4.986, 5.766, 11.885], [9.355, 0.16, 6.417], [1.267, 4.969, 6.431], [10.402, 2.577, 6.342], [9.43, 6.233, 8.817], [3.481, 10.419, 5.632], [10.253, 1.352, 8.591], [1.907, 10.46, 9.359], [5.222, 6.276, 9.314], [2.72, 5.62, 6.11], [5.675, 2.539, 16.121], [9.252, 4.338, 10.624], [5.771, 1.715, 8.945], [9.563, 1.646, 15.168], [5.376, 6.321, 19.228], [7.583, 8.795, 5.832], [6.082, 9.27, 6.297], [5.064, 5.012, 10.364], [8.368, 1.517, 16.227], [9.045, 7.739, 9.363], [2.229, 6.995, 5.347], [3.605, 4.227, 10.245], [9.071, 9.065, 6.488], [2.196, 9.582, 5.062], [4.91, 1.675, 15.018], [1.453, 8.596, 7.386], [3.56, 4.339, 5.444], [7.63, 8.02, 10.124], [3.37, 10.364, 7.272], [10.216, 8.345, 10.303], [4.518, 7.212, 8.169], [3.714, 2.834, 6.131], [5.049, 3.112, 12.779], [9.378, 3.805, 13.209], [0.829, 1.106, 9.805], [9.038, 4.932, 12.117], [4.785, 4.685, 19.025], [2.114, 3.974, 10.841], [4.22, 9.966, 16.293], [3.457, 1.497, 5.201], [0.323, 9.908, 22.912], [3.828, 2.134, 23.12], [2.149, 8.601, 21.163], [5.192, 4.103, 15.981], [9.3, 0.599, 20.636], [7.326, 0.662, 24.501], [8.876, 3.363, 21.317], [7.322, 9.908, 22.913], [6.348, 8.282, 15.932], [6.955, 6.28, 18.598], [1.791, 0.556, 15.883], [5.574, 7.069, 24.931], [2.314, 7.423, 15.411], [3.826, 0.661, 24.499], [8.914, 7.034, 18.536], [7.621, 4.936, 20.826], [5.586, 2.652, 19.43], [2.074, 8.5, 23.396], [9.075, 3.253, 23.416], [9.073, 4.627, 24.885], [2.076, 1.812, 24.936], [0.367, 9.719, 20.727], [5.575, 8.499, 23.396], [2.0, 2.011, 19.836], [3.759, 4.95, 20.869], [8.893, 2.259, 19.605], [0.408, 9.81, 17.372], [3.688, 10.005, 20.845], [7.448, 9.972, 20.838], [7.324, 5.919, 24.51], [3.824, 5.919, 24.51], [5.894, 6.017, 20.837], [9.074, 7.068, 24.931], [5.573, 9.873, 24.863], [10.122, 6.15, 12.28], [2.072, 4.627, 24.885], [5.576, 3.251, 23.417], [8.314, 6.745, 16.492], [4.873, 7.169, 17.8], [2.356, 6.191, 17.18], [0.324, 5.918, 24.509], [5.369, 3.479, 21.275], [3.823, 4.659, 22.931], [0.326, 0.662, 24.499], [8.962, 6.199, 20.322], [2.402, 3.433, 21.186], [4.001, 1.323, 19.863], [0.324, 4.66, 22.93], [5.574, 4.627, 24.885], [7.325, 4.661, 22.93], [2.613, 3.144, 18.125], [0.325, 2.137, 23.121], [9.078, 9.872, 24.864], [2.073, 7.068, 24.929], [10.233, 5.686, 17.898], [3.825, 7.382, 23.114], [0.324, 7.382, 23.113], [9.075, 8.498, 23.396], [0.447, 4.077, 15.788], [6.922, 1.257, 20.046], [2.077, 3.251, 23.416], [9.076, 1.811, 24.938], [7.324, 7.382, 23.113], [7.327, 2.137, 23.122], [1.916, 0.606, 21.238], [8.761, 7.58, 13.91], [2.429, 7.502, 18.843], [5.578, 1.811, 24.938], [2.076, 9.874, 24.864], [9.062, 8.926, 17.707], [0.492, 8.294, 19.132], [3.82, 9.907, 22.911], [1.898, 8.588, 17.02], [7.476, 0.123, 16.07], [6.236, 6.083, 16.374], [0.534, 2.932, 14.255], [6.396, 8.0, 12.413], [9.005, 1.447, 17.71], [10.082, 9.429, 15.463], [0.406, 8.703, 12.721], [3.804, 0.66, 12.771], [5.409, 9.632, 17.585], [2.951, 8.91, 14.336], [6.728, 9.263, 18.884], [7.403, 3.65, 19.202], [9.028, 8.731, 21.223], [5.57, 9.233, 21.26], [8.564, 9.535, 12.029], [5.481, 1.771, 17.564], [1.045, 1.46, 13.258], [3.68, 9.255, 18.954], [8.302, 8.68, 15.598], [1.972, 5.56, 19.633], [5.908, 5.999, 14.216], [7.584, 5.595, 12.231], [3.013, 0.544, 14.409], [4.103, 4.26, 13.836], [5.606, 1.81, 10.897], [0.921, 0.394, 18.956], [1.262, 4.516, 17.908], [0.271, 3.072, 19.214]]}, "structure_after_r2SCAN": {"cell_angstrom": [10.5, 10.5, 30.0], "elements": "Si O O O O Si O Si O O O O O O O O Si O O O O Si Si O Si Si Si Si O O O O O O O O O Si O O O Si Si O O O Si O Si Si Si Si O O Si O O O O O O O Si Si O O Si Si O Si O O O O O O O Hf O O O O O O Hf Hf Hf Hf Hf Hf Hf O O Hf Hf Hf Hf Hf Hf Hf Hf Hf Hf O O O O O Hf O O O Hf O O Hf O O O O O O O O O O O O O Hf O O Hf O O O O O Hf O O O O O O O Yb U O O O O O U O O O O O O O O O U O O O U U Yb O U O", "tags": "00000110011001011111111110001000100000011011111001110100100101001111111022111212111212111222212111111221221221112122111222122212221122221112211211111111111111111111111111111", "positions_angstrom": [[9.438, 1.567, 7.198], [3.667, 6.087, 7.357], [10.252, 8.343, 5.577], [7.912, 2.169, 7.35], [0.241, 3.894, 8.479], [10.11, 9.45, 11.499], [2.781, 2.919, 14.751], [0.986, 3.529, 7.105], [6.335, 0.138, 7.112], [4.03, 6.948, 20.032], [6.303, 10.329, 11.078], [3.45, 8.221, 8.88], [4.907, 9.695, 5.22], [6.164, 3.896, 10.481], [9.073, 8.654, 8.076], [0.68, 6.98, 14.688], [10.295, 7.428, 13.411], [1.583, 2.479, 10.365], [1.183, 5.203, 10.321], [2.214, 4.055, 12.507], [7.329, 2.789, 16.012], [7.165, 9.026, 11.352], [6.323, 6.435, 12.773], [3.204, 5.834, 14.687], [10.255, 4.994, 9.534], [6.342, 1.71, 7.467], [2.511, 9.424, 8.29], [1.383, 8.343, 5.78], [0.086, 0.424, 11.062], [2.467, 2.821, 7.228], [5.47, 8.047, 7.16], [5.261, 2.635, 6.651], [5.025, 5.771, 11.947], [9.355, 0.16, 6.417], [1.267, 4.969, 6.431], [10.402, 2.577, 6.342], [9.43, 6.233, 8.817], [3.481, 10.419, 5.632], [10.253, 1.352, 8.591], [1.911, 10.468, 9.361], [5.208, 6.28, 9.342], [2.72, 5.62, 6.11], [5.702, 2.583, 16.164], [9.256, 4.398, 10.673], [5.788, 1.733, 8.96], [9.588, 1.754, 15.19], [5.504, 6.412, 19.325], [7.583, 8.795, 5.832], [6.082, 9.27, 6.297], [5.074, 5.03, 10.399], [8.42, 1.624, 16.3], [9.064, 7.744, 9.36], [2.229, 6.995, 5.347], [3.619, 4.239, 10.304], [9.071, 9.065, 6.488], [2.196, 9.582, 5.062], [4.982, 1.585, 15.124], [1.453, 8.596, 7.386], [3.56, 4.339, 5.444], [7.65, 7.993, 10.137], [3.37, 10.364, 7.272], [10.238, 8.36, 10.298], [4.518, 7.212, 8.169], [3.714, 2.834, 6.131], [5.066, 3.162, 12.896], [9.571, 3.847, 13.233], [0.835, 1.119, 9.8], [9.099, 4.98, 12.175], [4.925, 4.786, 19.066], [2.115, 3.974, 10.862], [4.239, 9.893, 16.422], [3.457, 1.497, 5.201], [0.404, 10.054, 22.955], [3.909, 2.28, 23.163], [2.259, 8.715, 21.147], [5.198, 4.135, 15.945], [9.386, 0.71, 20.662], [7.407, 0.808, 24.544], [8.936, 3.497, 21.35], [7.403, 10.054, 22.957], [6.437, 8.363, 16.004], [7.126, 6.344, 18.831], [1.818, 0.715, 16.039], [5.655, 7.215, 24.975], [2.302, 7.48, 15.551], [3.907, 0.807, 24.542], [9.107, 7.194, 18.754], [7.682, 5.064, 20.854], [5.668, 2.757, 19.476], [2.155, 8.646, 23.439], [9.156, 3.399, 23.459], [9.154, 4.773, 24.928], [2.157, 1.958, 24.979], [0.417, 9.838, 20.797], [5.656, 8.645, 23.439], [2.101, 2.102, 19.939], [3.88, 5.054, 20.942], [8.966, 2.385, 19.674], [0.554, 10.089, 17.318], [3.788, 10.126, 20.904], [7.52, 10.108, 20.902], [7.405, 6.065, 24.554], [3.905, 6.065, 24.553], [5.916, 6.11, 20.977], [9.155, 7.214, 24.974], [5.654, 10.019, 24.906], [10.128, 6.235, 12.347], [2.153, 4.773, 24.928], [5.657, 3.397, 23.46], [8.39, 6.881, 16.661], [5.134, 7.289, 17.856], [2.47, 6.295, 17.317], [0.405, 6.064, 24.552], [5.448, 3.582, 21.319], [3.904, 4.805, 22.974], [0.406, 0.808, 24.542], [9.112, 6.278, 20.476], [2.513, 3.543, 21.238], [4.088, 1.417, 19.935], [0.404, 4.806, 22.973], [5.655, 4.773, 24.928], [7.406, 4.807, 22.973], [2.722, 3.262, 18.247], [0.406, 2.283, 23.164], [9.158, 10.018, 24.907], [2.154, 7.214, 24.973], [10.313, 5.807, 18.003], [3.906, 7.528, 23.158], [0.405, 7.528, 23.156], [9.156, 8.644, 23.44], [0.595, 4.038, 15.949], [7.01, 1.36, 20.075], [2.158, 3.397, 23.459], [9.157, 1.957, 24.981], [7.405, 7.528, 23.156], [7.408, 2.283, 23.165], [2.008, 0.701, 21.318], [8.797, 7.704, 14.007], [2.378, 7.638, 19.052], [5.658, 1.957, 24.982], [2.157, 10.02, 24.908], [9.263, 9.076, 17.721], [0.444, 8.277, 19.368], [3.901, 10.053, 22.954], [1.862, 8.649, 17.192], [7.561, 0.206, 16.196], [6.366, 6.129, 16.445], [0.623, 2.936, 14.346], [6.437, 7.997, 12.416], [9.136, 1.614, 17.746], [10.196, 9.562, 15.448], [0.429, 8.759, 12.728], [3.853, 0.637, 12.822], [5.506, 9.597, 17.664], [2.916, 8.977, 14.483], [6.87, 9.303, 18.939], [7.483, 3.737, 19.246], [9.076, 8.859, 21.265], [5.652, 9.35, 21.311], [8.578, 9.553, 11.999], [5.513, 1.881, 17.633], [1.177, 1.382, 13.431], [3.828, 9.313, 19.01], [8.442, 8.764, 15.737], [1.998, 5.674, 19.74], [5.907, 6.09, 14.303], [7.621, 5.55, 12.418], [3.115, 0.583, 14.505], [4.1, 4.39, 13.854], [5.619, 1.831, 10.906], [1.053, 0.443, 19.039], [1.353, 4.621, 18.028], [0.378, 3.157, 19.283]]}, "run_times": ["melt and quench of 2 cells with the learned potential PET-MAD, 64 runs (173 atoms): 2,969 to 5,810 s each on 4 vCPUs (AMD EPYC, Intel Xeon).", "r²SCAN relaxation in VASP, 127 runs (173 atoms): 1,730 to 6,597 s each on 16 vCPUs (AMD EPYC, Intel Xeon).", "HSE06 single point in VASP, 4 runs (173 atoms): 1,782 to 3,195 s each on 16 vCPUs (AMD EPYC, Intel Xeon).", "r²SCAN relaxation in VASP, with no result as it passed its time limit: 24,004 s on 16 vCPUs (Intel Xeon)."]}